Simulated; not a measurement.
{"formula": "TiCrAs", "space_group": "P-62m", "property": "surface energy and work function", "of": {"face": "(0 0 0 1)", "terminations": ["Cr3As2, with Ti3As at 1.84 Å beneath it as cut", "Ti3As, with Cr3As2 at 1.84 Å beneath it as cut"]}, "method": {"name": "r²SCAN on a slab", "program": "dft", "known_error": "In our r²SCAN tests on four faces of Fe and Ni, work functions were 0.25 to 1.0 eV too low, and Fe's mean surface energy matched measurement; other magnets' are untested."}, "notes": ["The slab was started in the crystal's magnetic order, and no other was tried at the face.", "The surface stress is rough: in our test on one face of a metal, it went from 0.8 to 1.9 N/m with the mesh and the thickness.", "The moments are sizes, for each element's outermost atoms, however deep those lie. Each is within a sphere whose radius is about 0.4 of its atom's shortest bond, so a change in that bond at the face changes the value by that alone.", "The cut breaks 24.7 Ti–Cr (2.86 to 2.98 Å), 16.4 Ti–As (2.68 Å) and 8.2 Cr–As (2.45 Å) bonds per nm², for the two new faces together.", "The slab's two sides differ, so its energy and stress are their means, and any pair of numbers is in the order of the terminations.", "The slab is bare and stoichiometric. A learned potential (PET-OMat) chose its cut and starting positions, from which r²SCAN relaxed it, with its middle held. A reconstruction may have been missed, and no other thickness was tried.", "The remaining notes are on the crystal's structure and ground state.", "r²SCAN puts the magnetic metals Cr, Fe and Co too low in energy beside many of their compounds, so one that has been made can seem unstable, most of all where that element is among its competing phases.", "r²SCAN can give a metal moments that are too large, or that the real one lacks, and can choose the wrong order.", "r²SCAN's large moments on Cr made several metals' volumes over 5% too large in our tests."], "values": {"mean_surface_energy_J_per_m2": 1.6, "work_function_eV": [4.14, 3.49], "mean_tensile_surface_stress_averaged_over_directions_N_per_m": 0.6, "outer_atoms_move_out_from_slab_middle_A": [{"Cr": 0.04, "As": -0.05}, {"Ti": -0.27, "As": 0.25}], "moment_within_spheres_of_topmost_atoms_μB": [{"Cr": 3.3, "Ti": 0.64}, {"Cr": 2.25, "Ti": 1.12}], "their_moment_within_spheres_in_the_crystal_μB": [{"Cr": 2.55, "Ti": 0.55}, {"Cr": 2.55, "Ti": 0.55}]}, "structure": {"cell": {"a": 6.491, "c": 3.683}, "sites": [["Ti", "3f", 0.415, 0, 0], ["Cr", "3g", 0.7517, 0, 0.5], ["As", "1a", 0, 0, 0], ["As", "2d", "1/3", "2/3", 0.5]], "relaxed_in": "r²SCAN", "starting_structure": "a calculated one from the Materials Project", "slab": {"atoms": 36, "thickness_A": 14.7, "surface_cell": {"a": 6.49, "b": 6.49, "gamma": 120.0}}}, "ground_state": {"method": "r²SCAN", "program": "dft", "energy_above_hull_meV_per_atom": 82, "magnetic_order": "ferrimagnetic"}, "run_times": {"this_property": ["The learned potential PET-OMat, first guess at the structure, which DFT may not use (9 atoms): 11 s on 4 vCPUs (AMD EPYC).", "The learned potential PET-OMat, screening and relaxations of candidate slabs, 3 runs (at most 96 atoms): from 42 s (1 face) to 3.6 min (11 faces) on 16 vCPUs, summing to 5.3 min.", "r²SCAN relaxation in a fixed cell, 3 runs (spin-polarised, cell with vacuum): from 65 s (18 atoms, 60 k-points, 5 steps) to 3.2 min (45 atoms, 25 k-points, 6 steps) on 16 vCPUs (AMD EPYC), summing to 5.8 min.", "r²SCAN single point, 6 runs (spin-polarised): from 22 s (9 atoms, 1,458 k-points) to 4.0 min (45 atoms, 64 k-points, cell with vacuum) on 16 vCPUs (AMD EPYC), summing to 8.8 min.", "Together these used 5.3 vCPU-hours.", "These runs were for 3 cuts of its faces together."]}}